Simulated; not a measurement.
{"formula": "CuCo2Cl6", "space_group": "C2/c", "property": "magnetic ground state among collinear orders", "method": {"name": "r²SCAN+U+rVV10 (U = 2.3 eV on Co)", "program": "dft", "known_error": "On oxides and halides with a U in our tests, it told rightly whether a magnet has a net moment or is an antiferromagnet in 158 of 184, missed measured ordered moments by 0.3 μB on average, and gave an order to 10 of 11 that really have none. Its competing phases and elements may have used any of our builds. Put on one zero, their energies agreed within 0.13 meV per atom in nine of ten, but about one magnetic run in fifty ended in another state."}, "notes": ["The moments are spins alone, and a site's is that within a sphere whose radius is about 0.4 of its atom's shortest bond.", "A label such as Cl1 counts that element's sites, in the structure's order.", "r²SCAN binds monovalent Cu in halides too weakly against divalent Cu and the metal, by 0.3 to 0.5 eV for each Cu atom in our tests against measurement. So it makes the real CuCl, CuBr and CuI unstable, and halides with less Cu too stable."], "caution": "Some of these results are doubtful; see the notes after them.", "structure": {"cell": {"a": 13.361, "b": 11.38, "c": 6.202, "beta": 115.97}, "sites": [["Cu", "4e", 0, 0.1719, 0.25], ["Co", "8f", 0.1931, 0.4067, 0.3071], ["Cl", "8f", 0.1226, 0.0937, 0.6005], ["Cl", "8f", 0.1189, 0.237, 0.1088], ["Cl", "8f", 0.1299, 0.4234, 0.5925]], "relaxed_in": "r²SCAN+U+rVV10 (U = 2.3 eV on Co)", "starting_structure": "a calculated one from the Alexandria database"}, "values": {"magnetic_order": "antiferromagnetic", "kind_of_order_is_decided_in_this_method": true, "net_moment_μB_per_formula_unit": 0.0, "site_moments_μB": {"Cu": [0.57, -0.57], "Co": [2.58, -2.58], "Cl1": [0.12, -0.12]}, "list_of_orders": [{"order": "the ground state's order (spins opposed in all of the Co–Cu pairs at 3.60 Å, none at 3.89 Å and all of the Co–Co pairs at 4.18 Å)", "energy_meV_per_magnetic_atom": -13.0}, {"order": "spins opposed in all of the Co–Cu pairs at 3.60 Å, all at 3.89 Å and none of the Co–Co pairs at 4.18 Å", "energy_meV_per_magnetic_atom": -10.4}, {"order": "spins opposed in half of the Co–Cu pairs at 3.60 Å, half at 3.89 Å and none of the Co–Co pairs at 4.18 Å", "energy_meV_per_magnetic_atom": -9.0}, {"order": "Co opposed to Cu (spins opposed in all of the Co–Cu pairs at 3.60 Å, all at 3.89 Å and none of the Co–Co pairs at 4.18 Å)", "energy_meV_per_magnetic_atom": -4.9}, {"order": "parallel spins", "energy_meV_per_magnetic_atom": 0}]}, "ground_state": {"method": "r²SCAN+U+rVV10", "program": "dft", "energy_above_hull_meV_per_atom": 91}, "notes_on_the_results": {"notes": ["By their coarse meshes of k-points, the list's energies can be several meV off.", "The crystal's relaxation moved far from the starting structure.", "Spins are opposed in all of the Co–Cu pairs at 3.62 Å and in all of the Co–Co pairs at 3.76 Å.", "This is the lowest state found from 22 collinear starts. The list's distances and energies, per Cu or Co atom, are from rougher runs with fewer k-points, on the structure relaxed from parallel spins. With the two compared states relaxed and with the full k-points, this state lies 14.4 meV per Cu or Co atom below parallel spins. The list leaves out further states, from −8.4 up.", "The electrons with a U may settle in several states, and this is the lowest that a search found in this cell.", "The crystal has moments on Cu, which has no U, and in our tests on such compounds the gap in r²SCAN+U+rVV10 was typically a third of HSE06's."]}}